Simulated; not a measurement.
{"series": "The ions of B(NH2)2X, in the gas", "what_changes": "the ligand X", "about": "These values are gathered from the members' own records, and the series may have further members that aren't given here. A pair of members is compared in the methods that have both. The methods disagree on it if two put it in opposite orders, each by more than any stated margin, and it's otherwise too close to tell if one is within that margin. Signs are counted likewise. A percentage is null where the mean size is within the margin. Agreement between methods doesn't show that they're right.", "quantities": [{"quantity": "the vertical ionisation energy, in eV", "methods_and_checks": ["Single points in PySCF, in a triple-zeta basis with diffuse functions (quadruple zeta for CCSD(T)), on ωB97X-D3(BJ) structures, with a shared spin–orbit shift and, unless the value is vertical, zero-point energy. A member may never have been made. The check that follows covers only the members that are marked as within it. On 58 measured vertical ionisation energies of main-group molecules (all closed-shell, and mostly halides, hydrides and organics), ωB97M-V is off by a mean of 0.14 eV (1.3%), which passes the limit of 3% that was set beforehand, as do its trends."], "members": [{"member": "BH(NH2)2 (X = H)", "note": "It's within the check.", "ωB97M-V": 9.44, "PBE0-D3(BJ)": 9.22, "r²SCAN-D4": 9.08, "B2GP-PLYP-D3(BJ)": 9.4, "CCSD(T)": 9.48}, {"member": "BMe(NH2)2 (X = Me)", "note": "It's within the check.", "ωB97M-V": 9.24, "PBE0-D3(BJ)": 9.01, "r²SCAN-D4": 8.86, "B2GP-PLYP-D3(BJ)": 9.21, "CCSD(T)": 9.31}, {"member": "BF(NH2)2 (X = F)", "note": "It's within the check.", "ωB97M-V": 9.78, "PBE0-D3(BJ)": 9.55, "r²SCAN-D4": 9.38, "B2GP-PLYP-D3(BJ)": 9.77, "CCSD(T)": 9.88}, {"member": "BCl(NH2)2 (X = Cl)", "note": "It's within the check.", "ωB97M-V": 9.81, "PBE0-D3(BJ)": 9.59, "r²SCAN-D4": 9.44, "B2GP-PLYP-D3(BJ)": 9.79, "CCSD(T)": 9.88}, {"member": "B(NH2)3 (X = NH2, amido)", "note": "It's within the check.", "ωB97M-V": 9.11, "PBE0-D3(BJ)": 8.84, "r²SCAN-D4": 8.62, "B2GP-PLYP-D3(BJ)": 9.08, "CCSD(T)": 9.21}], "agreement": {"margin": 0.05, "all methods": {"on_each_member's_sign": {"agree": 5, "disagree": 0}, "on_each_pair's_order": {"agree": 9, "disagree": 0, "too_close_to_tell": 1}}, "PBE0-D3(BJ) against ωB97M-V": {"on_each_member's_sign": {"agree": 5, "disagree": 0}, "on_each_pair's_order": {"agree": 9, "disagree": 0, "too_close_to_tell": 1}, "mean_difference": -0.234, "mean_absolute_difference_as_percent_of_the_mean_size": 2.5, "mean_absolute_difference_in_changes_between_members_as_percent_of_their_mean_size": 5.7}, "r²SCAN-D4 against ωB97M-V": {"on_each_member's_sign": {"agree": 5, "disagree": 0}, "on_each_pair's_order": {"agree": 9, "disagree": 0, "too_close_to_tell": 1}, "mean_difference": -0.4, "mean_absolute_difference_as_percent_of_the_mean_size": 4.2, "mean_absolute_difference_in_changes_between_members_as_percent_of_their_mean_size": 14.9}, "B2GP-PLYP-D3(BJ) against ωB97M-V": {"on_each_member's_sign": {"agree": 5, "disagree": 0}, "on_each_pair's_order": {"agree": 9, "disagree": 0, "too_close_to_tell": 1}, "mean_difference": -0.026, "mean_absolute_difference_as_percent_of_the_mean_size": 0.3, "mean_absolute_difference_in_changes_between_members_as_percent_of_their_mean_size": 3.6}, "CCSD(T) against ωB97M-V": {"on_each_member's_sign": {"agree": 5, "disagree": 0}, "on_each_pair's_order": {"agree": 9, "disagree": 0, "too_close_to_tell": 1}, "mean_difference": 0.076, "mean_absolute_difference_as_percent_of_the_mean_size": 0.8, "mean_absolute_difference_in_changes_between_members_as_percent_of_their_mean_size": 7.7}}}, {"quantity": "the adiabatic ionisation energy, in eV", "methods_and_checks": ["Single points in PySCF, in a triple-zeta basis with diffuse functions (quadruple zeta for CCSD(T)), on ωB97X-D3(BJ) structures, with a shared spin–orbit shift and, unless the value is vertical, zero-point energy. A member may never have been made. Each ion has the lowest form that any start reached. Other isomers weren't searched for, and may lie lower. The check that follows covers only the members that are marked as within it. On 34 measured adiabatic ionisation energies of main-group molecules (mostly small hydrides, halides and alkyls, and none of Ga, In, Sn or Zn), ωB97M-V is off by a mean of 0.16 eV (1.6%), which passes the limit of 3% that was set beforehand, as do its trends."], "members": [{"member": "BH(NH2)2 (X = H)", "ωB97M-V": 9.34, "PBE0-D3(BJ)": 9.14, "r²SCAN-D4": 9.0, "B2GP-PLYP-D3(BJ)": 9.31, "CCSD(T)": 9.38}, {"member": "BMe(NH2)2 (X = Me)", "ωB97M-V": 9.11, "PBE0-D3(BJ)": 8.89, "r²SCAN-D4": 8.74, "B2GP-PLYP-D3(BJ)": 9.08, "CCSD(T)": 9.18}, {"member": "BF(NH2)2 (X = F)", "ωB97M-V": 9.65, "PBE0-D3(BJ)": 9.42, "r²SCAN-D4": 9.26, "B2GP-PLYP-D3(BJ)": 9.64, "CCSD(T)": 9.74}, {"member": "BCl(NH2)2 (X = Cl)", "ωB97M-V": 9.63, "PBE0-D3(BJ)": 9.41, "r²SCAN-D4": 9.26, "B2GP-PLYP-D3(BJ)": 9.6, "CCSD(T)": 9.69}, {"member": "B(NH2)3 (X = NH2, amido)", "ωB97M-V": 8.98, "PBE0-D3(BJ)": 8.73, "r²SCAN-D4": 8.57, "B2GP-PLYP-D3(BJ)": 8.95, "CCSD(T)": 9.08}], "agreement": {"margin": 0.05, "all methods": {"on_each_member's_sign": {"agree": 5, "disagree": 0}, "on_each_pair's_order": {"agree": 9, "disagree": 0, "too_close_to_tell": 1}}, "PBE0-D3(BJ) against ωB97M-V": {"on_each_member's_sign": {"agree": 5, "disagree": 0}, "on_each_pair's_order": {"agree": 9, "disagree": 0, "too_close_to_tell": 1}, "mean_difference": -0.224, "mean_absolute_difference_as_percent_of_the_mean_size": 2.4, "mean_absolute_difference_in_changes_between_members_as_percent_of_their_mean_size": 5.9}, "r²SCAN-D4 against ωB97M-V": {"on_each_member's_sign": {"agree": 5, "disagree": 0}, "on_each_pair's_order": {"agree": 9, "disagree": 0, "too_close_to_tell": 1}, "mean_difference": -0.376, "mean_absolute_difference_as_percent_of_the_mean_size": 4.0, "mean_absolute_difference_in_changes_between_members_as_percent_of_their_mean_size": 8.6}, "B2GP-PLYP-D3(BJ) against ωB97M-V": {"on_each_member's_sign": {"agree": 5, "disagree": 0}, "on_each_pair's_order": {"agree": 9, "disagree": 0, "too_close_to_tell": 1}, "mean_difference": -0.026, "mean_absolute_difference_as_percent_of_the_mean_size": 0.3, "mean_absolute_difference_in_changes_between_members_as_percent_of_their_mean_size": 2.2}, "CCSD(T) against ωB97M-V": {"on_each_member's_sign": {"agree": 5, "disagree": 0}, "on_each_pair's_order": {"agree": 9, "disagree": 0, "too_close_to_tell": 1}, "mean_difference": 0.072, "mean_absolute_difference_as_percent_of_the_mean_size": 0.8, "mean_absolute_difference_in_changes_between_members_as_percent_of_their_mean_size": 8.1}}}, {"quantity": "the peak of the total cross section for ionisation by electrons, in Å²", "methods_and_checks": ["The binary-encounter-Bethe (BEB) model, on PySCF's Hartree–Fock orbitals with its threshold moved to DFT's ionisation energy, or on G₀W₀'s levels from ωB97X-D3(BJ). Both have core potentials beyond Ne. On 13 measured peak cross sections of main-group molecules (etchants, CO2 and halides of Si, Ga, Ge and Sn), BEB on Hartree–Fock's levels is off by a mean of 1.54 Å² (20.6%), and it misses the limits that were set beforehand (20% in values, 50% in their differences, and 85% of those with the right sign). On those 13, BEB on G₀W₀'s levels is off by 22.7%, and misses the limits too. On 7 more (alcohols, oxides of nitrogen and C2H2), which are too few to judge, the two are off by 12.5% and 20.6%, or 16.1% and 19.5% with a rough value for SiMe4."], "members": [{"member": "BH(NH2)2 (X = H)", "BEB on Hartree–Fock's levels": 7.26, "BEB on G₀W₀'s levels": 7.86}, {"member": "BMe(NH2)2 (X = Me)", "BEB on Hartree–Fock's levels": 9.87, "BEB on G₀W₀'s levels": 10.8}, {"member": "BF(NH2)2 (X = F)", "BEB on Hartree–Fock's levels": 7.35, "BEB on G₀W₀'s levels": 8.16}, {"member": "BCl(NH2)2 (X = Cl)", "BEB on Hartree–Fock's levels": 9.81, "BEB on G₀W₀'s levels": 10.8}, {"member": "B(NH2)3 (X = NH2, amido)", "BEB on Hartree–Fock's levels": 9.76, "BEB on G₀W₀'s levels": 10.5}], "agreement": {"BEB on G₀W₀'s levels against BEB on Hartree–Fock's levels": {"on_each_member's_sign": {"agree": 5, "disagree": 0}, "on_each_pair's_order": {"agree": 9, "disagree": 0, "too_close_to_tell": 1}, "mean_difference": 0.814, "mean_absolute_difference_as_percent_of_the_mean_size": 9.2, "mean_absolute_difference_in_changes_between_members_as_percent_of_their_mean_size": 12.6}}}, {"quantity": "the mean static electronic polarisability, in Å³", "methods_and_checks": ["ωB97M-V without its VV10 term, in PySCF, with all electrons in x2c-TZVPPall and diffuse functions. The polarisability is the electronic part alone, from the dipole in small static fields. The check that follows covers only the members that are marked as within it. On 16 measured polarisabilities (of hydrides, halides, three metallocenes and OsO4), ωB97M-V is off by a mean of 0.31 Å³ (3.6%), which passes the limit of 6% that was set beforehand, as do its trends."], "members": [{"member": "BH(NH2)2 (X = H)", "ωB97M-V": 5.24}, {"member": "BMe(NH2)2 (X = Me)", "ωB97M-V": 6.97}, {"member": "BF(NH2)2 (X = F)", "ωB97M-V": 5.02}, {"member": "BCl(NH2)2 (X = Cl)", "ωB97M-V": 7.03}, {"member": "B(NH2)3 (X = NH2, amido)", "ωB97M-V": 6.4}]}]}